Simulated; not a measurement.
{"formula": "Cs4InBr5", "space_group": "I4", "property": "effective masses", "method": {"name": "r²SCAN+rVV10 without spin–orbit coupling or phonons, as the bare bands' conductivity masses, averaged over each edge's carriers at 300 K", "program": "The DFT code and BoltzTraP2 26.3.1", "known_error": "In our tests against HSE06 with spin–orbit coupling, r²SCAN's mean masses were 8% off for the electrons of 12 semiconductors and 13% off for the holes of nine, which were mostly too light."}, "notes": ["A carrier's mass is the harmonic mean over directions.", "The distance to the next band is the least at one k-point, among the states within 0.1 eV of the edge.", "Spin–orbit coupling on its heavy atoms can change the masses markedly.", "Coordinates of k are in the reciprocal axes of the conventional cell.", "The remaining notes are on the crystal's structure and ground state.", "The gap of a halide in r²SCAN+rVV10 is typically 25 to 35% too narrow, by our tests."], "caution": "The crystal's structure or ground state is in some doubt; see the notes after the results.", "structure": {"cell": {"a": 11.077, "c": 7.186}, "sites": [["Cs", "8c", 0.0944, 0.2937, 0], ["In", "2a", 0, 0, 0.541], ["Br", "2a", 0, 0, 0.143], ["Br", "8c", 0.0928, 0.2864, 0.5009]], "relaxed_in": "r²SCAN+rVV10", "starting_structure": "a calculated one from the Alexandria database"}, "values": {"electron_mass_mₑ": 0.72, "electron_masses_by_direction_mₑ": {"in the ab plane": 18, "along c": 0.25}, "electron_density_of_states_mass_mₑ": 3.6, "effective_density_of_conduction_states_at_300_K_per_cm3": 1.7e+20, "conduction_bottom_at": "near k = (0.01, 0, 0.5)", "distance_to_the_next_conduction_band_eV": 0.4, "hole_mass_mₑ": 1.8, "hole_masses_by_direction_mₑ": {"in the ab plane": 26, "along c": 0.62}, "hole_density_of_states_mass_mₑ": 5.1, "effective_density_of_valence_states_at_300_K_per_cm3": 2.9e+20, "valence_top_at": "zone-boundary point k = (0.5, 0.5, 0.5)", "distance_to_the_next_valence_band_eV": 1.32}, "ground_state": {"method": "r²SCAN+rVV10", "program": "dft", "energy_above_hull_meV_per_atom": 56, "magnetic_order": "none"}, "notes_on_the_results": {"notes": ["The remaining notes are on the crystal's structure and ground state.", "The crystal's relaxation moved far from the starting structure."]}, "run_times": {"this_property": ["r²SCAN+rVV10 single point with band energies, 2 runs (10 atoms, 24 k-points): 12 s (bands at 1 k-point) and 22 s (bands at 28 k-points) on 4 vCPUs (Intel Xeon).", "r²SCAN+rVV10 single point with band energies, 5 runs (10 atoms, 24 k-points): from 12 s (bands at 255 k-points) to 37 s (bands at 320 k-points) on 16 vCPUs, summing to 1.7 min.", "BoltzTraP2, band interpolation and Boltzmann transport (10 atoms, 3 bands, 696 irreducible k-points): 14 s on 4 vCPUs (AMD EPYC).", "Together these used 31 vCPU-minutes."]}}